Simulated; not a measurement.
{"formula": "Ba4Pb2Zn4B14O31", "space_group": "P1", "property": "effective masses", "method": {"name": "r²SCAN without spin–orbit coupling or phonons, as the bare bands' conductivity masses, averaged over each edge's carriers at 300 K", "program": "The DFT code and BoltzTraP2 26.3.1", "known_error": "Without spin–orbit coupling, masses in compounds of Tl, Pb, Bi, Po or At can be far off, and in our tests on two lead chalcogenides were about four times the measured ones or more."}, "notes": ["A carrier's mass is the harmonic mean over directions.", "The distance to the next band is the least at one k-point, among the states within 0.1 eV of the edge.", "Spin–orbit coupling on its heavy atoms can change the masses markedly.", "Values are capped at 50 mₑ. A heavier mass is only rough, and the interpolation's noise can make it far too light.", "Coordinates of k are in the reciprocal axes of the conventional cell.", "The remaining notes are on the crystal's structure and ground state.", "The gap in r²SCAN is typically 20 to 30% too narrow, by our tests.", "With spin–orbit coupling a gap in r²SCAN is usually too narrow, so it needn't be nearer the real one than the gap without."], "caution": "The crystal's structure or ground state is in some doubt; see the notes after the results.", "values": {"electron_mass_mₑ": 1.2, "electron_masses_by_direction_mₑ": {"at 10° from the normal to the ac plane": 0.63, "at 5° from a": 1.2, "normal to the ab plane": "over 50"}, "electron_density_of_states_mass_mₑ": 2.6, "effective_density_of_conduction_states_at_300_K_per_cm3": 1.1e+20, "conduction_bottom_at": "near k = (0.5, 0.22, 0.17)", "distance_to_the_next_conduction_band_eV": 0.45, "hole_mass_mₑ": 2.4, "hole_masses_by_direction_mₑ": {"at 14° from the normal to the ac plane": 0.94, "at 11° from a": 5.9, "normal to the ab plane": "over 50"}, "hole_density_of_states_mass_mₑ": 2.9, "effective_density_of_valence_states_at_300_K_per_cm3": 1.3e+20, "valence_top_at": "zone-boundary point k = (0, 0, 0.5)", "distance_to_the_next_valence_band_eV": 0.07}, "structure": {"cell": {"a": 7.021, "b": 7.063, "c": 16.114, "alpha": 79.03, "beta": 82.62, "gamma": 60.36}, "sites": [["Ba", "1a", 0, 0, 0], ["Ba", "1a", 0.0173, 0.5665, 0.2492], ["Ba", "1a", 0.2805, 0.4159, 0.837], ["Ba", "1a", 0.7466, 0.1512, 0.3991], ["Pb", "1a", 0.431, 0.0267, 0.616], ["Pb", "1a", 0.6815, 0.4341, 0.6222], ["Zn", "1a", 0.067, 0.4772, 0.4699], ["Zn", "1a", 0.3509, 0.2845, 0.0743], ["Zn", "1a", 0.6619, 0.2845, 0.1733], ["Zn", "1a", 0.9578, 0.0899, 0.7819], ["B", "1a", 0.1161, 0.5362, 0.6315], ["B", "1a", 0.1263, 0.9665, 0.2141], ["B", "1a", 0.2413, 0.7678, 0.4169], ["B", "1a", 0.3597, 0.044, 0.4248], ["B", "1a", 0.3768, 0.0835, 0.2616], ["B", "1a", 0.3916, 0.919, 0.8274], ["B", "1a", 0.5024, 0.8721, 0.0155], ["B", "1a", 0.5124, 0.6952, 0.2337], ["B", "1a", 0.6298, 0.6465, 0.4238], ["B", "1a", 0.6397, 0.4833, 0.9874], ["B", "1a", 0.6606, 0.5243, 0.8238], ["B", "1a", 0.7813, 0.7981, 0.8325], ["B", "1a", 0.8879, 0.6009, 0.0366], ["B", "1a", 0.9412, 0.9554, 0.6248], ["O", "1a", 0.078, 0.5652, 0.0642], ["O", "1a", 0.083, 0.7273, 0.3994], ["O", "1a", 0.0883, 0.7348, 0.6492], ["O", "1a", 0.1536, 0.1107, 0.2495], ["O", "1a", 0.1866, 0.0852, 0.8373], ["O", "1a", 0.1923, 0.9701, 0.4342], ["O", "1a", 0.3037, 0.3544, 0.6618], ["O", "1a", 0.3059, 0.7565, 0.2063], ["O", "1a", 0.3247, 0.1905, 0.4848], ["O", "1a", 0.336, 0.0792, 0.0166], ["O", "1a", 0.3683, 0.1588, 0.3408], ["O", "1a", 0.4099, 0.2319, 0.1947], ["O", "1a", 0.4397, 0.722, 0.8066], ["O", "1a", 0.4595, 0.6004, 0.4173], ["O", "1a", 0.4691, 0.7183, 0.9884], ["O", "1a", 0.5469, 0.8482, 0.2607], ["O", "1a", 0.5629, 0.9653, 0.8328], ["O", "1a", 0.5809, 0.8458, 0.4429], ["O", "1a", 0.6044, 0.3346, 0.0537], ["O", "1a", 0.6515, 0.4082, 0.9078], ["O", "1a", 0.6773, 0.4866, 0.2336], ["O", "1a", 0.6986, 0.3779, 0.764], ["O", "1a", 0.7087, 0.8124, 0.0424], ["O", "1a", 0.7624, 0.0444, 0.5769], ["O", "1a", 0.8293, 0.5965, 0.8153], ["O", "1a", 0.8351, 0.4784, 0.4157], ["O", "1a", 0.8615, 0.4554, 0.0018], ["O", "1a", 0.9338, 0.0024, 0.189], ["O", "1a", 0.9411, 0.8382, 0.8487], ["O", "1a", 0.967, 0.5333, 0.5862], ["O", "1a", 0.9858, 0.0977, 0.657]], "relaxed_in": "r²SCAN", "starting_structure": "a calculated one from the Materials Project"}, "ground_state": {"method": "r²SCAN", "program": "dft", "energy_above_hull_meV_per_atom": 0, "magnetic_order": "none"}, "notes_on_the_results": {"notes": ["Electrons, whose edge lies at a point near k = (0.5, 0.22, 0.17): 0.63 mₑ at 10° from the normal to the ac plane, 1.23 at 5° from a and 300 normal to the ab plane, with a harmonic mean of 1.24. Their density-of-states mass, with all bands and valleys, is 2.60 mₑ. At the edge's own wavevector, the next band lies 0.74 eV higher. Among the states within 0.1 eV of the edge, that vertical distance falls to about 0.45 eV.", "Holes, whose edge lies at the zone-boundary point k = (0, 0, 0.5): 0.94 mₑ at 14° from the normal to the ac plane, 5.86 at 11° from a and 150 normal to the ab plane, with a harmonic mean of 2.42. Their density-of-states mass, with all bands and valleys, is 2.93 mₑ. At the edge's own wavevector, the next band lies 0.23 eV lower. Among the states within 0.1 eV of the edge, that vertical distance falls to about 0.07 eV.", "The remaining notes are on the crystal's structure and ground state.", "The ground state's band edges weren't searched for again with spin–orbit coupling, so its gap with that may be too wide."]}, "run_times": {"this_property": ["r²SCAN single point with band energies, 6 runs (55 atoms, 24 k-points): from 23 s (bands at 1 k-point) to 5.2 min (bands at 320 k-points) on 16 vCPUs (AMD EPYC), summing to 17 min.", "BoltzTraP2, band interpolation and Boltzmann transport (55 atoms, 7 bands, 564 irreducible k-points): 5 s on 4 vCPUs (AMD EPYC).", "Together these used 4.7 vCPU-hours."]}}